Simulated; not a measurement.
{"formula": "Li3ZrV2S6", "space_group": "C2/m", "property": "relaxed structure and formation energy", "method": {"name": "r²SCAN", "program": "dft", "known_error": "On compounds other than oxides and halides in our tests, it missed measured formation enthalpies by 0.06 eV per atom and volumes by 1.6% on average. Its competing phases and elements may have used any of our builds. Put on one zero, their energies agreed within 0.13 meV per atom in nine of ten, but about one magnetic run in fifty ended in another state."}, "notes": ["DFT took every step of the relaxation. No distortion of lower symmetry was looked for, except any that an order of spins or orbitals brings, so the crystal may be unstable against one.", "The hull is built from a list of measured and predicted phases of these elements, in the same method. Most of those were relaxed by a learned potential and then loosely by DFT, which in a few left the potential's cell as it was.", "In our tests the cohesive energies of 22 transition metals missed by 0.4 eV per atom on average, and a compound carries its elements' errors in proportion.", "A label such as Li1 counts that element's sites, in the structure's order.", "Our list of phases has no other structure of this formula, so none was compared.", "Its gap is called direct or indirect in the zone of the magnetic cell, which is twice as large as the crystal's primitive cell and folds its bands.", "r²SCAN can choose the wrong magnetic order, or give one to a crystal that really has none."], "caution": "Some of these results are doubtful; see the notes after them.", "values": {"formation_energy_eV_per_atom": -1.551, "energy_above_hull_meV_per_atom": 0, "cohesive_energy_eV_per_atom": 4.68, "band_gap_eV": 0.38, "gap_is_direct": false, "least_direct_gap_eV": 0.4, "density_g_per_cm3": 3.35, "volume_Å3_per_atom": 16.77, "magnetic_order": "antiferromagnetic", "kind_of_order_is_decided_in_this_method": true, "net_moment_μB_per_formula_unit": 0.0, "dimensions_of_bonding": 3, "is_polar": false, "nearest_neighbours_Å": {"V–S": 2.44, "Li–S": 2.54, "Zr–S": 2.54}, "neighbours": {"Li1": "6 S (2 at 2.57 and 4 at 2.65 Å) [LiS₆ octahedron, angles 86 to 94°]", "Li2": "6 S (2 at 2.54, 2 at 2.62 and 2 at 2.65 Å) [LiS₆ octahedron, angles 84 to 98°]", "Zr": "6 S (4 at 2.54 and 2 at 2.59 Å) [ZrS₆ octahedron]", "V": "6 S (2 at 2.44, 2 at 2.51 and 2 at 2.53 Å) [VS₆ octahedron, angles 86 to 94°]", "S1": "2 V at 2.44 Å, 3 Li (1 at 2.57 and 2 at 2.62 Å) and 1 Zr at 2.59 Å", "S2": "2 V at 2.51 and 2.53 Å, 1 Zr at 2.54 Å and 3 Li (1 at 2.54 and 2 at 2.65 Å)"}, "shortest_distances_of_other_pairs_Å": {"V–V": 3.32, "Li–Li": 3.49, "Zr–V": 3.52, "Li–V": 3.63, "Li–Zr": 3.69}, "lowest_mixture_of_other_formulas": [{"formula": "Li2ZrS3", "space_group": "C2/m", "share_of_atoms": 0.5, "formation_energy_eV_per_atom": -1.732, "structure_is_by_analogy": true}, {"formula": "V5S6", "space_group": "P-31c", "share_of_atoms": 0.229, "formation_energy_eV_per_atom": -1.308, "structure_is_by_analogy": true}, {"formula": "V3S4", "space_group": "C2/m", "share_of_atoms": 0.146, "formation_energy_eV_per_atom": -1.304, "structure_is_from": "the Materials Project"}, {"formula": "Li2S", "space_group": "Fm-3m", "share_of_atoms": 0.125, "formation_energy_eV_per_atom": -1.511, "structure_is_from": "the Materials Project"}], "energy_above_that_mixture_meV_per_atom": -7}, "structure": {"cell": {"a": 6.211, "b": 10.597, "c": 6.459, "beta": 108.77}, "sites": [["Li", "2a", 0, 0, 0], ["Li", "4g", 0, 0.3293, 0], ["Zr", "2d", 0, 0.5, 0.5], ["V", "4h", 0, 0.1569, 0.5], ["S", "4i", 0.2413, 0, 0.7437], ["S", "8j", 0.2534, 0.1723, 0.2669]], "relaxed_in": "r²SCAN", "before_relaxation": {"source": "a calculated one from the Alexandria database", "space_group": "C2/m", "cell": {"a": 6.045, "b": 10.331, "c": 6.519, "beta": 107.27}, "sites": [["Li", "2a", 0, 0, 0], ["Li", "4g", 0, 0.3284, 0], ["Zr", "2d", 0, 0.5, 0.5], ["V", "4h", 0, 0.1339, 0.5], ["S", "4i", 0.2443, 0, 0.7556], ["S", "8j", 0.246, 0.1774, 0.2734]]}}, "notes_on_the_results": {"notes": ["Through its 6 S, each Li shares edges with 6 Li, 2 Zr and 4 V, and corners with 2 Zr and 4 V. Through its 6 S, Zr shares edges with 6 Li and 6 V, and corners with 6 Li. Through its 6 S, V shares edges with 6 Li, 3 Zr and 3 V, and corners with 6 Li.", "The formation energy is relative to bcc Li, ω-Zr (lower in r²SCAN than its usual form), bcc V and orthorhombic S₈.", "In its magnetic order, a distortion strains the crystal by up to 0.2% and shifts atoms by up to 0.02 Å, which is averaged out in the structure that is given.", "Without a U, the gap in r²SCAN of a compound with moments on an open d shell can be several times too narrow."]}, "run_times": {"relaxation_and_ground_state": ["The learned potential PET-OMat, first guess at the structure, which DFT may not use (12 atoms): 7 s on 4 vCPUs (AMD EPYC).", "r²SCAN single point, 7 runs (12 atoms): from 6 s (60 k-points, spin-polarised) to 41 s (63 k-points, spin-polarised, light settings) on 4 vCPUs, summing to 1.9 min.", "r²SCAN single point, 40 runs (spin-polarised): from 5 s (12 atoms, 192 k-points) to 64 s (24 atoms, 96 k-points, light settings) on 16 vCPUs, summing to 15 min.", "r²SCAN relaxation, 12 runs (spin-polarised): from 11 s (12 atoms, 48 k-points, 6 steps) to 2.7 min (24 atoms, 108 k-points, 6 steps) on 16 vCPUs, summing to 12 min.", "r²SCAN single point with band energies, 2 runs (24 atoms, 96 k-points, spin-polarised): 39 s (bands at 14 k-points) and 88 s (bands at 193 k-points) on 16 vCPUs (Intel Xeon).", "Together these used 7.8 vCPU-hours."]}}